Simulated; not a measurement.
{"formula": "LaNi2Ga2", "space_group": "Fddd", "property": "Bader charges", "method": {"name": "r²SCAN, with Bader's analysis of the density", "program": "our DFT code", "known_error": "In our tests on over 100 crystals, our DFT code's and VASP's mean charges of an element differed by 0.01 e in the median, and by about 0.3 e at most, in perchlorates, where our DFT code's match a calculation with all the electrons."}, "notes": ["A Bader charge is not an oxidation state: in a salt it's usually smaller, and in an alloy it also counts how the atoms share the space.", "Our own script averages the atoms' charges, and gives any maximum of the density on a bond between two like atoms of a non-metal or metalloid to those atoms.", "Electrons between the atoms, as in an electride, count as an atom's unless the density has a maximum there."], "caution": "The crystal's structure or ground state is in some doubt; see the notes after the results.", "structure": {"origin_choice": 2, "cell": {"a": 5.237, "b": 10.53, "c": 12.843}, "sites": [["La", "8a", 0.125, 0.125, 0.125], ["Ni", "16g", 0.125, 0.125, 0.5227], ["Ga", "16f", 0.125, 0.4336, 0.125]], "relaxed_in": "r²SCAN", "starting_structure": "a calculated one from the Alexandria database"}, "values": {"mean_charges_e": {"La": 1.47, "Ni": -0.57, "Ga": -0.16}, "mean_basin_volumes_Å3": {"La": 21.9, "Ni": 15.6, "Ga": 17.8}}, "ground_state": {"method": "r²SCAN", "program": "our DFT code", "energy_above_hull_meV_per_atom": 20, "magnetic_order": "none"}, "notes_on_the_results": {"notes": ["The remaining notes are on the crystal's structure and ground state.", "Another structure of this formula, one built by analogy with a form of LaPd₂Ga₂, in space group P4/nmm, lies 10 meV per atom below the crystal."]}, "run_times": {"this_property": ["Our DFT code, r²SCAN single point with Bader charges (10 atoms, 500 k-points): 42 s on 4 vCPUs (AMD EPYC)."]}}